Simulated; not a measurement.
{"formula": "BaBi2O6", "space_group": "Fddd", "property": "refractive index and optical absorption", "method": {"name": "r²SCAN by independent particles, moved to HSE06's gap, without excitons, local fields, phonons or spin–orbit coupling", "program": "dft", "known_error": "In our tests on 54 crystals with direct gaps over 1.2 eV, it missed the refractive index measured below the gap by 3% on average, while Abbe numbers were about a quarter too high, and absorption near the edge was often only half the measured."}, "notes": ["If p, d or f levels of Bi form a band edge, spin–orbit coupling mixes them, which can brighten a weak or forbidden transition, though not one that parity forbids, and can shrink the spread between polarisations.", "The onsets share the error of HSE06's gap. In our tests on 150 semiconductors to which it gave 1 to 4 eV, HSE06 missed the measured gap by 0.3 eV on average, and was up to about 1 eV too narrow in ionic ones.", "The remaining notes are on the crystal's structure and ground state.", "The gap in r²SCAN is typically 20 to 30% too narrow, by our tests."], "values": {"refractive_index_at_long_wavelengths": 2.01, "electronic_permittivity": 4.06, "refractive_index_at_589_nm": 2.11, "refractive_index_at_589_nm_by_polarisation": {"along a": 2.12, "along b": 2.09, "along c": 2.11}, "birefringence_at_long_wavelengths": 0.028, "birefringence_at_589_nm": 0.031, "abbe_number": null, "onset_of_direct_absorption_at_1_per_μm_eV": 3.07, "onset_above_band_gap_eV": 0.57, "onset_of_direct_absorption_at_10_per_μm_eV": 3.54, "direct_absorption_at_589_nm_per_μm": 0, "efficiency_of_an_ideal_solar_cell_0.5_μm_thick_by_direct_absorption_percent": 6.3}, "structure": {"origin_choice": 2, "cell": {"a": 7.96, "b": 8.138, "c": 19.291}, "sites": [["Ba", "8a", 0.125, 0.125, 0.125], ["Bi", "16g", 0.125, 0.125, 0.5403], ["O", "16e", 0.4572, 0.125, 0.125], ["O", "32h", 0.087, 0.3695, 0.027]], "relaxed_in": "r²SCAN", "starting_structure": "a guess, made by putting other elements into another crystal's structure, and relaxing or resizing it with learned potentials"}, "ground_state": {"method": "r²SCAN", "program": "dft", "energy_above_hull_meV_per_atom": 24, "magnetic_order": "none"}, "notes_on_the_results": {"notes": ["Every transition is moved up by 0.89 eV, which makes the least direct gap 2.50 eV, as in HSE06. That is also its band gap.", "The transition across r²SCAN's least direct gap, at Γ, is weak: its Kane energy 2|p|²/m is 0.16 eV, as a mean over polarisations (0.00 along a, 0.00 along b and 0.48 along c). The first transition at that point whose mean Kane energy is 1 eV or more lies 0.72 eV higher.", "Direct absorption that is under 1 per μm, but can still matter in a thick piece, begins at the least direct gap of 2.50 eV.", "Some polarisation reaches 1 per μm at 2.60 eV, and at 3.19 eV all of them do, a spread of 0.59 eV. By axis, it is first reached at 3.19 eV along a, 3.16 eV along b and 2.60 eV along c.", "Up to 10 eV, the mean ε₂, smoothed, has peaks of 3.3 at 4.5 eV, 2.7 at 6.4 eV and 5.9 at 8.6 eV.", "The mean index rises by 0.0963 from 656 to 486 nm, for an Abbe number of 11.5, which doesn't count, since the crystal absorbs at or near those wavelengths.", "Sunlight (AM1.5G) offers 6.2 mA/cm² above the band gap of 2.50 eV, of which a film 500 nm thick on a mirror, with no reflection at its front, absorbs 3.1. With only the radiative loss of a perfect absorber with that gap, a film's efficiency would be 6.3%.", "The remaining notes are on the crystal's structure and ground state.", "The crystal lies 24 meV per atom above another structure of this formula, one built by analogy with a form of SrBi₂O₆, in space group P-31m."]}, "run_times": {"this_property": ["HSE06 single point with band energies (18 atoms, 32 k-points, bands at 1 k-point): 22 s on 16 vCPUs (AMD EPYC).", "r²SCAN single point with independent-particle optics, 2 runs (18 atoms, 75 k-points): 15 s (1 k-point for the optics, 38 empty bands) and 6.1 min (73 empty bands) on 4 vCPUs (AMD EPYC).", "Together these used 31 vCPU-minutes."]}}